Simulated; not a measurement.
{"formula": "Y4Bi2S9", "space_group": "P-3c1", "property": "electric field gradients and quadrupole couplings", "method": {"name": "r²SCAN+rVV10", "program": "dft", "known_error": "In our tests on 74 crystals, 83 quadrupole couplings of various elements lay typically 10% from the measured ones, and within 25% four times in five, though small ones can be far off."}, "notes": ["The gradients are for atoms at rest. Vzz is the tensor's principal value of largest size. A coupling is the size of eQVzz/h, for the isotope's tabulated quadrupole moment Q (Stone, IAEA, INDC(NDS)-0833, 2021, and for Bi arXiv:2503.19488). A site's number counts its element's sites in the structure's order. The gradients are calculated with harder PAW data than usual, which can change the gradients at elements other than Bi by about a tenth.", "Spin–orbit coupling is left out, which can move the gradients at and beside Bi. In our tests it moved some heavy elements' by next to nothing, and Bi's in Bi₂Se₃ by over half.", "The remaining notes are on the crystal's structure and ground state.", "Without spin–orbit coupling, the gap in r²SCAN+rVV10 of a compound of Pb, Bi or Po can be far wider than the real one, as it is in PbTe and Bi₂Te₃.", "With spin–orbit coupling a gap in r²SCAN+rVV10 is usually too narrow, so it needn't be nearer the real one than the gap without."], "values": {"sites": {"Y1": {"Vzz_1e21_V_per_m2": 0.67, "asymmetry": 0.0}, "Y2": {"Vzz_1e21_V_per_m2": 1.24, "asymmetry": 0.0}, "Bi": {"Vzz_1e21_V_per_m2": -1.19, "asymmetry": 0.0, "Vzz_axis": "along c", "isotope": "209Bi", "quadrupole_coupling_size_MHz": 12.1, "highest_NQR_line_MHz": 2.02}, "S1": {"Vzz_1e21_V_per_m2": -5.65, "asymmetry": 0.12, "isotope": "33S", "quadrupole_coupling_size_MHz": 9.49, "highest_NQR_line_MHz": 4.76}, "S2": {"Vzz_1e21_V_per_m2": 5.82, "asymmetry": 0.36, "isotope": "33S", "quadrupole_coupling_size_MHz": 9.77, "highest_NQR_line_MHz": 4.99}}}, "structure": {"cell": {"a": 6.946, "c": 18.484}, "sites": [["Y", "4d", "1/3", "2/3", 0.017], ["Y", "4d", "1/3", "2/3", 0.3157], ["Bi", "4c", 0, 0, 0.1479], ["S", "6f", 0.3064, 0, 0.25], ["S", "12g", 0.0303, 0.3755, 0.9162]], "relaxed_in": "r²SCAN+rVV10", "starting_structure": "a calculated one from the Alexandria database"}, "ground_state": {"method": "r²SCAN+rVV10", "program": "dft", "energy_above_hull_meV_per_atom": 40, "magnetic_order": "none"}, "notes_on_the_results": {"notes": ["By Löwdin's projections, Bi's p orbital along the axis of Vzz holds 0.69 electrons, and the two across it 0.69 each on average. These counts move charge from anions to cations, so they compare only between sites with like neighbours, and to about 0.03 electron. In our tests an imbalance of under 0.2 electron followed the gradient poorly."]}, "run_times": {"this_property": ["r²SCAN+rVV10 single point with electric field gradients (30 atoms, 54 k-points, 800 eV cutoff): 32 s on 16 vCPUs (AMD EPYC).", "r²SCAN+rVV10 single point (30 atoms, 54 k-points): 23 s on 16 vCPUs (AMD EPYC).", "Together these used 15 vCPU-minutes."]}}